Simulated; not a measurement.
{"step": "CH3CH2C* → CH3CHC* + H*", "face": "ZrSi₂(021)", "about": "Part of a network of reactions for the thermal atomic layer deposition of ZrSi2 on itself. The slab was cut from the crystal at rev-vdW-DF2's lattice (a = 3.698, b = 14.789, c = 3.674 Å), and is 8.9 Å thick, with its lowest 56% of atoms held and Si outermost. In rev-vdW-DF2 it had the lowest surface energy, by only 2.8%, of 36 endings of 9 low-index faces that aren't polar, each in its smallest cell, at chemical potentials midway between those of the film's equilibria with its two neighbouring solids. In rev-vdW-DF2's tests of this slab with Cl, CO and an adatom, a finer k-mesh than the energies' moved an energy of adsorption by up to 0.02 eV (1.3%), a wider cell (where the site was the same) by 0.03 eV (2.3%), and more held layers by 0.10 eV (7.1%), where the percentages are of those energies' mean size. By rev-vdW-DF2's static energies this ending would take up more Si even at the film's Si-poor limit, so a lone fragment here binds to a face that would probably be partly covered.", "method": "Plane-wave PAW DFT in our DFT code. rev-vdW-DF2 made the structures and vibrations, from starts that learned potentials proposed, and r²SCAN+rVV10, optB88-vdW and RPBE are single points on those structures. optB88-vdW is close kin to rev-vdW-DF2, so their agreement shows little, and RPBE has no dispersion, so it binds large fragments too weakly. A star marks what is adsorbed. Each fragment is alone in its cell on a clean face, where a film that grows is crowded and rough. Energies are electronic, with no zero-point energy unless they say so. The slab is Zr18Si36, with its lowest 30 atoms held, in a cell of 0.92 nm² by 25 Å, with a dipole correction. Its k-mesh is 2×2 shifted for structures and 3×3 for energies, which are extrapolated from a Gaussian smearing of 0.2 eV. Each energy had a search for lower electronic states. rev-vdW-DF2's also tested for a magnet, and the other methods have spin only where it found one. Wavenumbers are with the slab held still, so by the reduced mass the stretch of a bond to one of its atoms is too low, by up to about half where that atom is much the lighter. Reactants and products are each at their lowest found, and apart, from runs that aren't among those timed here. Atoms count as bonded within 1.22 times the sum of their covalent radii plus 0.1 Å, and hollows of different stacking aren't told apart.", "search": "The learned potential PET-MAD began 18 scans and 40 guesses with the bonds half made, and refined the lowest, which it also tried at 24 other places. Another learned potential climbed from 32 copies of the lowest tops. DFT tried 2 of the lowest paths, and a lower one may exist. Moves between sites and conformers are taken to be faster than the step. One calculator jumped between all these structures, which is the likely cause of any warning on its trajectory's energy.", "known_errors": ["Against 15 barriers of small molecules on Ru, Rh, Ir and NiAl, derived from measurements (three are those of functionals that match molecular beams, one of them RPBE), the mean absolute error was 0.41 eV (46% of the mean size) in rev-vdW-DF2, 0.50 (55%) in r²SCAN+rVV10, 0.35 (39%) in optB88-vdW and 0.16 (18%) in RPBE. On average rev-vdW-DF2 put the 7 from the gas 0.56 eV (77%) too low, the 5 splittings on the surface 0.29 eV (31%) too low and the 3 recombinations 0.28 eV (22%) too high. In rev-vdW-DF2, 29 differences between them of over 0.2 eV (0.87 on average) were 58% off, and 86% had the right sign. So rev-vdW-DF2 missed our pass mark (0.2 eV and 25%, with differences under 50% off and 85% right in sign). RPBE met it. Trends between faces are barely tested. No measured case had a halogen, a precursor or a large ligand, or was on Mo or a silicide.", "A random 162 steps were searched again on PET-MAD alone, about three times as hard and from another seed. In rev-vdW-DF2 its top was over 0.1 eV lower (about 14% of a typical barrier) in 24, and that much higher in 11. Only 10 of the lower ones were converged saddles that lead to the products, and those were at most 0.5 eV lower.", "As a test of the program alone, VASP made r²SCAN+rVV10 single points on the same structures for 1099 steps of smaller fragments without spin. Its barriers differed from our DFT code's by a mean 0.004 eV (0.6% of their mean size), and by at most 0.03."], "outcome": "The top is a saddle that was converged on DFT's forces, with a negative curvature along its mode. DFT relaxations from its two sides gave the structures before and after it. Those could stop at 0.05 eV/Å, so either may be a shelf and no true minimum.", "top_above_the_reactants_eV": {"rev-vdW-DF2": 0.79, "r²SCAN+rVV10": 0.91, "optB88-vdW": 0.82, "RPBE": 0.98, "range": "0.19 eV, 22% of their mean size (0.12 eV without RPBE)"}, "reaction_energy_eV": {"rev-vdW-DF2": 0.1, "r²SCAN+rVV10": 0.17, "optB88-vdW": 0.09, "RPBE": 0.28, "range": "0.19 eV, 119% of their mean size (0.08 eV without RPBE)", "signs": "agree"}, "rates": {"about": "By transition-state theory, at kT/h over the highest in free energy of the top and the two sides, with no tunnelling, diffusion or count of equivalent paths. Where two fragments meet, a constant is per site, and is to be multiplied by both coverages. The adsorbate's atoms vibrate harmonically on a rigid slab, with imaginary modes and those under 50 cm⁻¹ raised to that, which understates the entropy of what is loosely bound.", "°C": [200, 300, 400], "forward": {"rev-vdW-DF2_zero_point_change_to_the_top_eV": -0.15, "rev-vdW-DF2_prefactor_over_the_top_at_300_°C_per_s": "2.0e+12", "log10_rate_constant_per_s": {"rev-vdW-DF2": [5.5, 6.7, 7.6], "r²SCAN+rVV10": [4.2, 5.6, 6.7], "optB88-vdW": [5.1, 6.4, 7.4], "RPBE": [3.4, 5.0, 6.1], "range": [2.1, 1.7, 1.5], "range_without_RPBE": [1.3, 1.1, 0.9]}}, "backward": {"rev-vdW-DF2_zero_point_change_to_the_top_eV": -0.02, "rev-vdW-DF2_prefactor_over_the_top_at_300_°C_per_s": "4.2e+12", "log10_rate_constant_per_s": {"rev-vdW-DF2": [5.6, 6.8, 7.7], "r²SCAN+rVV10": [4.9, 6.3, 7.2], "optB88-vdW": [5.1, 6.4, 7.4], "RPBE": [5.4, 6.7, 7.6], "range": [0.7, 0.5, 0.5], "range_without_RPBE": [0.7, 0.5, 0.5]}}}, "in_rev-vdW-DF2": {"apart": {"CH3CH2C*": "C to 2 Si and 2 Zr", "CH3CHC*": "C to 1 Si and 2 Zr; C to 1 Zr", "H*": "H to 1 Si and 1 Zr"}, "along_the_path": {"before": {"eV_against_the_top_on_the_structures_mesh": -0.24, "parting_C2–H3_Å": 1.16, "bonded": "C to 1 Si and 2 Zr; C to 1 Zr; H to 1 Zr"}, "top": {"eV_against_the_top_on_the_structures_mesh": 0.0, "parting_C2–H3_Å": 1.42, "bonded": "C to 1 Si and 2 Zr; C to 1 Zr; H to 1 Zr"}, "after": {"eV_against_the_top_on_the_structures_mesh": -0.43, "parting_C2–H3_Å": 2.43, "bonded": "C to 1 Si and 2 Zr; H to 1 Si and 1 Zr"}}, "at_the_top": {"bonds_to_the_slab_Å": {"C1–Si(s)": [1.83], "C1–Zr(s)": [2.31, 2.38], "C2–Zr(s)": [2.69], "H3–Zr(s)": [2.1]}, "own_bonds_Å": {"C1–C2": 1.43, "C2–H4": 1.1, "C2–C5": 1.52, "C5–H6": 1.1, "C5–H7": 1.1, "C5–H8": 1.1}, "bader_charge_e": -1.48, "bader_charges_e": {"C1": -1.33, "C2": -0.07, "H3": -0.19, "H4": 0.04, "C5": 0.03, "H6": 0.02, "H7": 0.01, "H8": 0.01}, "work_function_eV": {"clean": 4.95, "with_it": 4.4}, "d_band_centre_of_the_bonded_atoms_when_clean_eV": 1.31, "largest_move_of_a_slab_atom_Å": 0.26, "wavenumbers_cm-1": "859i 104 139 207 238 296 453 466 538 771 916 1021 1059 1109 1228 1323 1354 1384 1427 1435 2915 2935 2996 3022", "structure_Å": "C1 0.00 0.00 0.49; C2 1.10 0.15 1.38; H3 2.25 0.51 0.62; H4 1.62 -0.80 1.61; C5 1.09 1.10 2.57; H6 0.58 0.60 3.41; H7 2.11 1.35 2.90; H8 0.55 2.03 2.35; Zr(s) 1.24 1.37 -1.01; Zr(s) -0.74 -1.58 -1.03; Si(s) -1.44 1.06 0.12"}}, "run_times": ["a search for a fragment's poses with the learned potential PET-MAD (62 atoms): 244 s on 16 vCPUs (AMD EPYC).", "a search for a step's saddles with the learned potential PET-MAD (62 atoms): 967 s on 16 vCPUs (Intel Xeon).", "rev-vdW-DF2 search for a saddle and its ends in our DFT code, with the learned potential PET-MAD choosing the steps (62 atoms): 277 s on 16 vCPUs (AMD EPYC).", "rev-vdW-DF2 relaxation of a slab in our DFT code (54 atoms): 18 s on 16 vCPUs (AMD EPYC).", "rev-vdW-DF2 single point on a slab in our DFT code, with a search for lower electronic states, 3 runs (54 to 62 atoms): 11 to 105 s each on 16 vCPUs (AMD EPYC).", "r²SCAN+rVV10 single point on a slab in our DFT code, with a search for lower electronic states, 2 runs (54 to 62 atoms): 46 to 105 s each on 16 vCPUs (AMD EPYC, Intel Xeon).", "optB88-vdW single point on a slab in our DFT code, with a search for lower electronic states, 2 runs (54 to 62 atoms): 31 to 50 s each on 16 vCPUs (AMD EPYC, Intel Xeon).", "RPBE single point on a slab in our DFT code, with a search for lower electronic states, 2 runs (54 to 62 atoms): 16 to 17 s each on 16 vCPUs (AMD EPYC).", "searches for saddles and their ends with a learned potential, and not DFT (62 atoms): 21 s on one shared H100.", "rev-vdW-DF2 force constants of an adsorbate by finite differences in our DFT code, 2 runs (62 atoms): 185 to 436 s each on 16 vCPUs (AMD EPYC, Intel Xeon)."]}